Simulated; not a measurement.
{"formula": "AgCoF4", "space_group": "Cmmm", "property": "lattice thermal conductivity", "of": {"temperature_K": 300}, "method": {"name": "harmonic phonons by finite displacements in r²SCAN+U", "program": "Our DFT code for the forces and phonopy 4.13 for the interpolation, with our own scripts for the force constants and sums", "known_error": "In our tests of r²SCAN, 11 of 136 crystals with a measured structure had an imaginary mode, and in 7 crystals whose lowest mode was at 20i to 73i cm⁻¹, VASP's lay within 9 cm⁻¹ of it."}, "notes": ["Its magnetic state has less symmetry than its space group, as has any distortion that comes with it, which can split modes, and where it makes two kinds of one named point, the softer is listed.", "The remaining notes are on the crystal's structure and ground state.", "In our tests on five chlorides and bromides, the gap in r²SCAN with a U was up to 1.5 eV too narrow. We have tested no fluoride, whose gap may be several eV too narrow.", "r²SCAN+U can choose the wrong magnetic order, or give one to a crystal that really has none."], "structure": {"cell": {"a": 7.321, "b": 7.324, "c": 3.09}, "sites": [["Ag", "2a", 0, 0, 0], ["Co", "2c", 0.5, 0, 0.5], ["F", "4g", 0.3263, 0, 0], ["F", "4j", 0, 0.2502, 0.5]], "relaxed_in": "r²SCAN+U (U = 2.3 eV on Co)", "starting_structure": "a calculated one from the Open Quantum Materials Database"}, "values": {"conductivity_W_per_m_K": null}, "ground_state": {"method": "r²SCAN+U", "program": "our DFT code", "energy_above_hull_meV_per_atom": 27, "magnetic_order": "antiferromagnetic"}, "notes_on_the_results": {"notes": ["No conductivity was calculated, since the Boltzmann equation needs every phonon to be real.", "There are imaginary modes at 1 of the 9 wavevectors that were calculated. The lowest calculated mode is 20i cm⁻¹ at Γ. It has 100% of its kinetic energy on F. F moves furthest. So the crystal would probably distort at 0 K, unless zero-point motion prevents it. Heat can make such a structure stable, which harmonic phonons can't show. The interpolation between the waves goes down to 39i cm⁻¹, which may be its own error.", "The remaining notes are on the crystal's structure and ground state.", "The crystal's relaxation began in space group C2/m with 6 atoms in the primitive cell, and ended within 0.03 Å of the higher symmetry of space group Cmmm.", "The crystal lies 27 meV per atom above another structure of this formula, one built by analogy with a form of AgPdF₄, in space group P2_1/c."]}, "run_times": {"this_property": ["Our DFT code, r²SCAN+U single point, 79 runs (spin-polarised): from 33 s (12 atoms, 360 k-points) to 2.4 min (48 atoms, 90 k-points) on 16 vCPUs (AMD EPYC), summing to 92 min.", "Our DFT code, PBEsol+U single point, 5 runs (12 atoms, spin-polarised): from 6 s (32 k-points, light settings) to 28 s (256 k-points) on 4 vCPUs (AMD EPYC), summing to 58 s.", "Our DFT code, PBEsol+U search for the lowest filling of the orbitals, 2 runs (12 atoms, 20 k-points, spin-polarised, light settings): 4 to 14 s each on 4 vCPUs (AMD EPYC).", "Our DFT code, PBEsol+U relaxation, 2 runs (12 atoms, spin-polarised): 16 s (224 k-points, 2 steps) and 17 s (108 k-points, 8 steps) on 16 vCPUs (AMD EPYC).", "Our DFT code, PBEsol+U single point with band energies, 2 runs (12 atoms, 224 k-points, spin-polarised): 10 s (bands at 27 k-points) and 15 s (bands at 205 k-points) on 16 vCPUs (AMD EPYC).", "Our DFT code, PBEsol+U DFPT permittivity and Born charges with their ground state (12 atoms, 224 k-points, further k-points of its own for the field's response, spin-polarised): 64 s on 16 vCPUs (AMD EPYC).", "phonopy, phonon spectrum and thermal properties from given force constants (6 atoms): 3 s on 4 vCPUs (Intel Xeon).", "phonopy, phonon density of states from given force constants (6 atoms): 2 s on 4 vCPUs (Intel Xeon).", "Together these used 25 vCPU-hours."]}}